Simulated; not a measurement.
{"formula": "YbAs", "space_group": "Fm-3m", "property": "the elastic constants, and the bulk, shear and Young's moduli", "method": {"name": "small strains, starting from the crystal as relaxed in PBEsol", "program": "our DFT code", "run_in": "PBEsol", "as_run": ["Our DFT code strained the relaxed crystal, in PBEsol."], "in_general": "The cell is strained slightly along each independent direction, its atoms are relaxed, and the elastic constants are read from the stresses, in the ground state's own method and magnetic order. The moduli are Hill's means for a dense polycrystal at 0 K. They say how a perfect crystal gives at first, and nothing of when it yields or breaks. Our DFT code, VASP or ABINIT gives the forces and stresses, and our own scripts fit the constants to them. Outside our DFT code they also relax the atoms, and they correct VASP's stress for its cutoff."}, "notes": ["Our DFT code strained the relaxed crystal, in PBEsol."], "caution": "Some of these results are doubtful; see the notes after them.", "values": {"bulk_modulus_in_GPa": 65, "shear_modulus_in_GPa": 33, "Young's_modulus_in_GPa": 85}, "structure": {"cell": {"a": 5.697}, "sites": [["Yb", "4a", 0, 0, 0], ["As", "4b", 0.5, 0.5, 0.5]], "relaxed_in": "PBEsol", "starting_structure": "a measured one from the Crystallography Open Database"}, "notes_on_the_results": {"notes": ["Elastic constants in GPa (atoms relaxed under strains of about 2%): C₁₁ = 167, C₁₂ = 14.4, C₄₄ = 17.6.", "A polycrystal, by Hill's mean: bulk modulus 65.3 GPa, shear modulus 33.2 GPa, Young's modulus 85.3 GPa, Poisson's ratio 0.28. The crystal is so anisotropic that the mean is only a rough guide, since Reuss's and Voigt's bounds put the shear modulus between 25.4 and 41.1 GPa."]}, "run_times": {"this_calculation": ["Our DFT code, PBEsol relaxation in a fixed cell for the elastic constants, 2 runs (2 atoms, 20×20×20 k-mesh, 1 step): 8 to 10 s each on 16 vCPUs (AMD EPYC)."]}}